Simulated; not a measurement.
{"formula": "NiMn2N2", "space_group": "I4/mmm", "property": "electric field gradients and quadrupole couplings", "method": {"name": "r²SCAN", "program": "our DFT code", "known_error": "In our tests on 74 crystals, none a known magnet or with a U, 83 quadrupole couplings lay typically 10% from the measured ones, but small ones can be far off, and in four salts with nearly degenerate d orbitals Fe's Mössbauer splittings were mostly 1.6 to 3 times too large."}, "notes": ["The gradients are for atoms at rest. Vzz is the tensor's principal value of largest size. A coupling is the size of eQVzz/h, for the isotope's tabulated quadrupole moment Q (Stone, IAEA, INDC(NDS)-0833, 2021).", "The gradient at Ni is less sure than the known error says. In our repeats of gradients over 0.3 × 10²¹ V/m² that passed our other checks, our DFT code's and VASP's sizes differed by over a quarter at 17 of 48 sites of Ni and 12 of 44 of Ir, against 4% of all others.", "The remaining notes are on the crystal's structure and ground state.", "r²SCAN can give a metal moments that are too large, or that the real one lacks, and can choose the wrong order.", "r²SCAN's large moments on Mn made several metals' volumes over 5% too large in our tests."], "caution": "Some of these results are doubtful; see the notes after them.", "structure": {"cell": {"a": 2.874, "c": 11.785}, "sites": [["Ni", "2a", 0, 0, 0], ["Mn", "4e", 0, 0, 0.3475], ["N", "4e", 0, 0, 0.1587]], "relaxed_in": "r²SCAN", "starting_structure": "a calculated one from the Materials Project"}, "values": {"sites": {"Ni": {"Vzz_1e21_V_per_m2": 1.98, "asymmetry": 0.77, "isotope": "61Ni", "quadrupole_coupling_size_MHz": 7.74, "highest_NQR_line_MHz": 4.23}, "Mn": {"Vzz_1e21_V_per_m2": 1.83, "asymmetry": 0.15, "Vzz_axis": "along c (towards a neighbouring N)", "isotope": "55Mn", "quadrupole_coupling_size_MHz": 14.6, "highest_NQR_line_MHz": 4.35}, "N": {"Vzz_1e21_V_per_m2": 0.25, "asymmetry": 0.0, "isotope": "14N", "quadrupole_coupling_size_MHz": 0.122, "highest_NQR_line_MHz": 0.091}}}, "ground_state": {"method": "r²SCAN", "program": "our DFT code", "energy_above_hull_meV_per_atom": 0, "magnetic_order": "ferrimagnetic"}, "notes_on_the_results": {"notes": ["At Mn, a coarser mesh of k-points changes the gradient by 6%.", "By Löwdin's projections, Mn's d orbitals hold 5.40 electrons, and dxy + dx²−y² − (dxz + dyz)/2 − dz² is −0.21, with z along the axis of Vzz. These counts move charge from anions to cations, so they compare only between sites with like neighbours, and to about 0.03 electron. A positive imbalance makes Vzz more positive, but uneven p orbitals, which aren't counted, often outweigh it.", "At Ni and N, a coarser mesh of k-points may change the gradient by up to a quarter, or by 0.04 × 10²¹ V/m² where it is small.", "The gradients are those of the magnetic state, whose order, uneven filling of the orbitals or slight distortion can give a site a gradient or an asymmetry that the structure's symmetry forbids. Where it makes a site's atoms differ, the largest is given. Vzz runs from +1.57 to +1.83 at Mn and from +0.21 to +0.25 at N. An NQR line leaves out the hyperfine field of that order, which would split it.", "The remaining notes are on the crystal's structure and ground state.", "The crystal's relaxation began in space group Pmmn with 10 atoms in the primitive cell, and ended within 0.03 Å of the higher symmetry of space group I4/mmm.", "In its magnetic order, a distortion strains the crystal by up to 0.4%, which is averaged out in the structure that is given."]}, "run_times": {"this_property": ["Our DFT code, r²SCAN single point with electric field gradients, 2 runs (20 atoms, spin-polarised): 57 s (432 k-points) and 1.7 min (968 k-points) on 16 vCPUs (AMD EPYC).", "Our DFT code, r²SCAN single point (20 atoms, 432 k-points, spin-polarised): 70 s on 16 vCPUs (AMD EPYC).", "Together these used 61 vCPU-minutes."]}}